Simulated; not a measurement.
{"formula": "CsBaInF6", "space_group": "Imma", "property": "Bader charges", "method": {"name": "r²SCAN, with Bader's analysis of the density", "program": "our DFT code", "known_error": "In our tests on over 100 crystals, our DFT code's and VASP's mean charges of an element differed by 0.01 e in the median, and by about 0.3 e at most, in perchlorates, where our DFT code's match a calculation with all the electrons."}, "notes": ["Sites are numbered by element in the order of the structure's list, and are given only where an element's atoms differ by 0.05 e or more.", "A Bader charge is not an oxidation state: in a salt it's usually smaller, and in an alloy it also counts how the atoms share the space.", "Our own script averages the atoms' charges, and gives any maximum of the density on a bond between two like atoms of a non-metal or metalloid to those atoms.", "The remaining notes are on the crystal's structure and ground state.", "The gap of a halide in r²SCAN is typically 25 to 35% too narrow, by our tests."], "values": {"mean_charges_e": {"Cs": 0.94, "Ba": 1.73, "In": 2.17, "F": -0.81}, "charges_of_unlike_sites_e": {"F1": -0.8, "F2": -0.86, "F3": -0.8}, "mean_basin_volumes_Å3": {"Cs": 38.5, "Ba": 24.8, "In": 11.4, "F": 17.5}}, "structure": {"cell": {"a": 8.012, "b": 8.491, "c": 10.875}, "sites": [["Cs", "4e", 0, 0.25, 0.5959], ["Ba", "4a", 0, 0, 0], ["In", "4c", 0.25, 0.25, 0.25], ["F", "4e", 0, 0.25, 0.1803], ["F", "4e", 0, 0.25, 0.8748], ["F", "16j", 0.2142, 0.0802, 0.3815]], "relaxed_in": "r²SCAN", "starting_structure": "a calculated one from the Alexandria database"}, "ground_state": {"method": "r²SCAN", "program": "our DFT code", "energy_above_hull_meV_per_atom": 55, "magnetic_order": "none"}, "notes_on_the_results": {"notes": ["The basins leave out 3% of the cell, where the density is under 0.001 electrons per bohr³."]}, "run_times": {"this_property": ["Our DFT code, r²SCAN single point with Bader charges (18 atoms, 5×5×5 k-mesh): 46 s on 4 vCPUs (Intel Xeon)."]}}